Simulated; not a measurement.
{"material": "β-Al₀.₅In₀.₂₅Ga₁.₂₅O₃/β-In₀.₂₅Ga₁.₇₅O₃ on β-Al₀.₅In₀.₂₅Ga₁.₂₅O₃(−201)", "family": "junctions of β-Ga₂O₃'s alloys", "design": {"substrate": "beta-Al0.5In0.25Ga1.25O3", "face": "-201", "first": "beta-Al0.5In0.25Ga1.25O3", "second": "beta-In0.25Ga1.75O3"}, "junction": "β-Al₀.₅In₀.₂₅Ga₁.₂₅O₃/β-In₀.₂₅Ga₁.₇₅O₃ on β-Al₀.₅In₀.₂₅Ga₁.₂₅O₃(−201)", "structure": "β-gallia", "substrate": "β-Al₀.₅In₀.₂₅Ga₁.₂₅O₃", "face": "(−201)", "method": {"program": "dft", "version": "0.2.0 for most permittivities and relaxations of superlattices", "settings": "PAW at 520 eV. Each layer is relaxed in r²SCAN as a strained bulk crystal. Its band edges are those of a dielectric-dependent hybrid, which is PBE0 with its share of exact exchange set once to the inverse of the layer's electronic permittivity in r²SCAN. r²SCAN adds the shifts from a finer k-mesh and from spin–orbit coupling. The potentials at the atoms of an r²SCAN superlattice line up the two layers, whose middles are held while the interfaces relax, and the barriers are the mean of its two interfaces'."}, "check_against_measurements": {"summary": "The barrier for electrons was compared with 10 measured junctions of β-(Al,Ga)₂O₃ on β-Ga₂O₃ (Bhuiyan et al., 2020, 2021 and 2023; Wakabayashi et al., 2018), each a valence offset from photoemission plus measured gaps, with up to 52% Al, which was rounded to eighths. Its mean error was 0.07 eV in a value and 0.12 eV in a change between two junctions, but nine of the ten come from one laboratory and are uncertain by 0.15 to 0.2 eV, and four are on (100), which isn't offered here since its calculated value depends by up to 0.2 eV on where the alloy's cell is cut. The barrier for holes, on which the type of alignment rests, failed its check, and the face's effect, alloys with In or more Al, other substrates and the gaps are unchecked.", "properties": {"barrier for electrons": {"bar": "met", "least_change_taken_as_resolved": "0.2 eV"}}, "failed": {"barrier for holes": "an error in a change of 0.133 eV, against a bar of 0.06 and 0.125 for predicting no change"}}, "warnings": "An alloy is one small ordered cell, the interfaces are undoped, and the atoms don't vibrate. Whether a layer could be grown, or would relax its strain, separate or take another structure, is untested.", "definitions": "The barrier for electrons is the second layer's conduction edge less the first's, and that for holes is the first's valence edge less the second's. Of the four methods, the last is the result, and the only one that the check against measurements speaks of. The substrate only sets the lattice in the plane. Strain is positive under tension, against a lattice that in an alloy is interpolated linearly between calculated ones.", "barriers_from_the_first_layer_into_the_second_eV": {"r²SCAN": {"electrons": -0.292, "holes": 0.118}, "HSE06": {"electrons": -0.26, "holes": 0.127}, "dielectric-dependent hybrid": {"electrons": -0.316, "holes": 0.031}, "that hybrid with spin–orbit coupling": {"electrons": -0.316, "holes": 0.03}}, "calculated_alignment": "between straddling and staggered, as one barrier is under 0.1 eV", "layers": [{"material": "β-Al₀.₅In₀.₂₅Ga₁.₂₅O₃", "is_an_ordered_model_of_an_alloy": true, "strains_along_the_cell_vectors_in_the_plane_percent": [0.0, 0.0], "principal_strains_in_the_plane_percent": [-0.0, -0.0], "strain_along_the_growth_percent": -0.01, "mean_bonds_A": {"In–O": 2.135, "Al–O": 1.958, "Ga–O": 1.999, "Ga–O in tetrahedra": 1.847}, "electronic_permittivity_r2scan": 3.6, "share_of_exact_exchange": 0.278, "orbitals_of_the_edges_r2scan": {"valence": {"O 2p": 0.983, "Ga 3d": 0.009}, "conduction": {"O 2s": 0.294, "O 2p": 0.064, "In 5s": 0.136, "Al 3s": 0.077, "Ga 4s": 0.416, "Ga 4p": 0.008}}, "gap_eV": {"r²SCAN": 3.014, "HSE06": 4.116, "dielectric-dependent hybrid": 5.126, "that hybrid with spin–orbit coupling": 5.127}, "structure_before_relaxing_A": {"symbols": ["O", "O", "O", "O", "O", "O", "O", "O", "O", "O", "O", "O", "In", "Al", "Ga", "Al", "Ga", "Ga", "Ga", "Ga"], "cell": [[14.857613, 0.0, 0.0], [0.0, 3.054, 0.0], [3.433897, 0.0, 4.691582]], "positions": [[3.315523, 0.0, 1.018073], [10.744329, 1.527, 1.018073], [13.161564, 0.0, 1.032148], [5.732758, 1.527, 1.032148], [8.279359, 0.0, 1.243269], [15.708165, 1.527, 1.243269], [10.012151, 0.0, 3.448313], [2.583345, 1.527, 3.448313], [5.129946, 0.0, 3.659434], [12.558752, 1.527, 3.659434], [14.975987, 0.0, 3.673509], [7.547181, 1.527, 3.673509], [5.072192, 0.0, 0.028149], [12.500998, 1.527, 0.028149], [13.219318, 0.0, 4.663433], [5.790512, 1.527, 4.663433], [14.842478, 0.0, 1.806259], [7.413672, 1.527, 1.806259], [3.449032, 0.0, 2.885323], [10.877838, 1.527, 2.885323]]}, "structure_after_relaxing_A": {"symbols": ["O", "O", "O", "O", "O", "O", "O", "O", "O", "O", "O", "O", "In", "Al", "Ga", "Al", "Ga", "Ga", "Ga", "Ga"], "cell": [[14.857613, 0.0, 0.0], [0.0, 3.054, 0.0], [3.473208, 0.0, 4.69106]], "positions": [[3.131126, 0.0, 1.047343], [10.874902, 1.527, 0.965869], [13.163587, 0.0, 0.965325], [5.800075, 1.527, 1.178207], [8.384653, -0.0, 1.258287], [15.668472, 1.527, 1.222326], [10.211701, -0.0, 3.380832], [2.540069, 1.527, 3.489309], [5.026058, 0.0, 3.766872], [12.68661, 1.527, 3.665057], [15.06786, 0.0, 3.666198], [7.377194, 1.527, 3.649636], [5.048023, -0.0, -0.006166], [12.525536, 1.527, -0.015092], [13.348763, -0.0, 4.671065], [5.682063, 1.527, 4.692045], [14.818054, 0.0, 1.795612], [7.495318, 1.527, 1.793555], [3.390771, -0.0, 2.908948], [11.067375, 1.527, 2.815367]]}}, {"material": "β-In₀.₂₅Ga₁.₇₅O₃", "is_an_ordered_model_of_an_alloy": true, "strains_along_the_cell_vectors_in_the_plane_percent": [-0.92, -1.04], "principal_strains_in_the_plane_percent": [-1.04, -0.92], "strain_along_the_growth_percent": 0.89, "mean_bonds_A": {"In–O": 2.135, "Ga–O": 2.003, "Ga–O in tetrahedra": 1.843}, "electronic_permittivity_r2scan": 3.8, "share_of_exact_exchange": 0.263, "orbitals_of_the_edges_r2scan": {"valence": {"O 2p": 0.982, "Ga 4p": 0.006, "Ga 3d": 0.007}, "conduction": {"O 2s": 0.31, "O 2p": 0.015, "In 5s": 0.106, "Ga 4s": 0.554, "Ga 4p": 0.014}}, "gap_eV": {"r²SCAN": 2.841, "HSE06": 3.983, "dielectric-dependent hybrid": 4.841, "that hybrid with spin–orbit coupling": 4.841}, "structure_before_relaxing_A": {"symbols": ["O", "O", "O", "O", "O", "O", "O", "O", "O", "O", "O", "O", "In", "Ga", "Ga", "Ga", "Ga", "Ga", "Ga", "Ga"], "cell": [[14.857613, 0.0, 0.0], [0.0, 3.054, 0.0], [3.481837, 0.0, 4.757728]], "positions": [[3.325926, 0.0, 1.032427], [10.754732, 1.527, 1.032427], [13.172111, 0.0, 1.0467], [5.743305, 1.527, 1.0467], [8.292063, 0.0, 1.260798], [15.720869, 1.527, 1.260798], [10.047387, 0.0, 3.49693], [2.618581, 1.527, 3.49693], [5.167339, 0.0, 3.711028], [12.596146, 1.527, 3.711028], [15.013525, 0.0, 3.725301], [7.584718, 1.527, 3.725301], [5.072479, 0.0, 0.028546], [12.501286, 1.527, 0.028546], [13.266971, 0.0, 4.729182], [5.838164, 1.527, 4.729182], [14.860935, 0.0, 1.831725], [7.432129, 1.527, 1.831725], [3.478515, 0.0, 2.926003], [10.907322, 1.527, 2.926003]]}, "structure_after_relaxing_A": {"symbols": ["O", "O", "O", "O", "O", "O", "O", "O", "O", "O", "O", "O", "In", "Ga", "Ga", "Ga", "Ga", "Ga", "Ga", "Ga"], "cell": [[14.857613, 0.0, 0.0], [0.0, 3.054, 0.0], [3.453036, 0.0, 4.771687]], "positions": [[3.180939, -0.0, 1.06998], [10.790266, 1.527, 0.995718], [13.146035, -0.0, 1.047993], [5.807011, 1.527, 1.211042], [8.3558, 0.0, 1.2585], [15.634131, 1.527, 1.282416], [10.194281, 0.0, 3.419703], [2.562059, 1.527, 3.517444], [5.025827, -0.0, 3.781093], [12.643184, 1.527, 3.725348], [15.002265, 0.0, 3.729815], [7.451884, 1.527, 3.693024], [5.097606, 0.0, -0.004321], [12.515077, 1.527, -0.006646], [13.280332, 0.0, 4.750321], [5.68304, 1.527, 4.772289], [14.799208, -0.0, 1.865544], [7.501904, 1.527, 1.837938], [3.396466, -0.0, 2.926959], [11.039176, 1.527, 2.842708]]}}], "superlattice": {"thicknesses_A": {"β-Al₀.₅In₀.₂₅Ga₁.₂₅O₃": 14.1, "β-In₀.₂₅Ga₁.₇₅O₃": 14.3}, "atoms_held": [1, 4, 7, 10, 13, 16, 19, 22, 25, 28, 31, 34, 37, 40, 43, 46, 49, 52, 55, 58, 61, 64, 67, 70, 73, 76, 79, 82, 85, 88, 91, 94, 97, 100, 103, 106, 109, 112, 115, 118], "structure_before_relaxing_A": {"symbols": ["O", "O", "O", "O", "O", "O", "O", "O", "O", "O", "O", "O", "O", "O", "O", "O", "O", "O", "O", "O", "O", "O", "O", "O", "O", "O", "O", "O", "O", "O", "O", "O", "O", "O", "O", "O", "In", "In", "In", "Al", "Al", "Al", "Ga", "Ga", "Ga", "Al", "Al", "Al", "Ga", "Ga", "Ga", "Ga", "Ga", "Ga", "Ga", "Ga", "Ga", "Ga", "Ga", "Ga", "O", "O", "O", "O", "O", "O", "O", "O", "O", "O", "O", "O", "O", "O", "O", "O", "O", "O", "O", "O", "O", "O", "O", "O", "O", "O", "O", "O", "O", "O", "O", "O", "O", "O", "O", "O", "In", "In", "In", "Ga", "Ga", "Ga", "Ga", "Ga", "Ga", "Ga", "Ga", "Ga", "Ga", "Ga", "Ga", "Ga", "Ga", "Ga", "Ga", "Ga", "Ga", "Ga", "Ga", "Ga"], "cell": [[14.857613, 0.0, 0.0], [0.0, 3.054, 0.0], [5.921119, 0.0, 28.388241]], "positions": [[3.131126, 0.0, 1.047343], [6.604334, 0.0, 5.738403], [10.077542, 0.0, 10.429463], [10.874902, 1.527, 0.965869], [14.34811, 1.527, 5.656929], [2.963705, 1.527, 10.347989], [13.163587, 0.0, 0.965325], [1.779182, 0.0, 5.656385], [5.25239, 0.0, 10.347445], [5.800075, 1.527, 1.178207], [9.273283, 1.527, 5.869267], [12.746491, 1.527, 10.560327], [8.384653, 0.0, 1.258287], [11.857861, 0.0, 5.949347], [15.331069, 0.0, 10.640407], [0.810859, 1.527, 1.222326], [4.284067, 1.527, 5.913386], [7.757275, 1.527, 10.604446], [10.211701, 0.0, 3.380832], [13.684909, 0.0, 8.071892], [17.158117, 0.0, 12.762952], [2.540069, 1.527, 3.489309], [6.013277, 1.527, 8.180369], [9.486485, 1.527, 12.871429], [5.026058, 0.0, 3.766872], [8.499266, 0.0, 8.457932], [11.972474, 0.0, 13.148992], [12.68661, 1.527, 3.665057], [16.159818, 1.527, 8.356117], [4.775413, 1.527, 13.047177], [15.06786, 0.0, 3.666198], [3.683455, 0.0, 8.357258], [7.156663, 0.0, 13.048318], [7.377194, 1.527, 3.649636], [10.850402, 1.527, 8.340696], [14.32361, 1.527, 13.031756], [10.969142, 0.0, 28.382075], [8.521231, 0.0, 4.684894], [11.994439, 0.0, 9.375954], [18.446655, 1.527, 28.373149], [1.141131, 1.527, 4.675968], [4.614339, 1.527, 9.367028], [13.348763, 0.0, 4.671065], [1.964358, 0.0, 9.362125], [5.437566, 0.0, 14.053185], [5.682063, 1.527, 4.692045], [9.155271, 1.527, 9.383105], [12.628479, 1.527, 14.074165], [14.818054, 0.0, 1.795612], [3.433649, 0.0, 6.486672], [6.906857, 0.0, 11.177732], [7.495318, 1.527, 1.793555], [10.968526, 1.527, 6.484615], [14.441734, 1.527, 11.175675], [3.390771, 0.0, 2.908948], [6.863979, 0.0, 7.600008], [10.337187, 0.0, 12.291068], [11.067375, 1.527, 2.815367], [14.540583, 1.527, 7.506427], [3.156178, 1.527, 12.197487], [13.600563, 0.0, 15.14316], [17.053599, 0.0, 19.914847], [5.649022, 0.0, 24.686534], [6.352277, 1.527, 15.068898], [9.805313, 1.527, 19.840585], [13.258349, 1.527, 24.612272], [8.708046, 0.0, 15.121173], [12.161082, 0.0, 19.89286], [15.614118, 0.0, 24.664547], [16.226635, 1.527, 15.284222], [4.822058, 1.527, 20.055909], [8.275094, 1.527, 24.827596], [3.917811, 0.0, 15.33168], [7.370847, 0.0, 20.103367], [10.823883, 0.0, 24.875054], [11.196142, 1.527, 15.355596], [14.649178, 1.527, 20.127283], [18.102214, 1.527, 24.89897], [5.756292, 0.0, 17.492883], [9.209328, 0.0, 22.26457], [12.662364, 0.0, 27.036257], [12.981683, 1.527, 17.590624], [16.434719, 1.527, 22.362311], [19.887755, 1.527, 27.133998], [15.445451, 0.0, 17.854273], [18.898487, 0.0, 22.62596], [7.49391, 0.0, 27.397647], [8.205195, 1.527, 17.798528], [11.658231, 1.527, 22.570215], [15.111267, 1.527, 27.341902], [10.564276, 0.0, 17.802995], [14.017312, 0.0, 22.574682], [17.470348, 0.0, 27.346369], [17.871508, 1.527, 17.766204], [6.466931, 1.527, 22.537891], [9.919967, 1.527, 27.309578], [15.51723, 0.0, 14.068859], [4.112653, 0.0, 18.840546], [7.565689, 0.0, 23.612233], [8.077088, 1.527, 14.066534], [11.530124, 1.527, 18.838221], [14.98316, 1.527, 23.609908], [8.842343, 0.0, 18.823501], [12.295379, 0.0, 23.595188], [15.748415, 0.0, 28.366875], [16.102664, 1.527, 18.845469], [19.5557, 1.527, 23.617156], [2.230004, 1.527, 0.000602], [10.361219, 0.0, 15.938724], [13.814255, 0.0, 20.710411], [17.267291, 0.0, 25.482098], [17.921528, 1.527, 15.911118], [6.516951, 1.527, 20.682805], [9.969987, 1.527, 25.454492], [13.81609, 0.0, 17.000139], [17.269126, 0.0, 21.771826], [5.864549, 0.0, 26.543513], [6.601187, 1.527, 16.915888], [10.054223, 1.527, 21.687575], [13.507259, 1.527, 26.459262]]}, "structure_after_relaxing_A": {"symbols": ["O", "O", "O", "O", "O", "O", "O", "O", "O", "O", "O", "O", "O", "O", "O", "O", "O", "O", "O", "O", "O", "O", "O", "O", "O", "O", "O", "O", "O", "O", "O", "O", "O", "O", "O", "O", "In", "In", "In", "Al", "Al", "Al", "Ga", "Ga", "Ga", "Al", "Al", "Al", "Ga", "Ga", "Ga", "Ga", "Ga", "Ga", "Ga", "Ga", "Ga", "Ga", "Ga", "Ga", "O", "O", "O", "O", "O", "O", "O", "O", "O", "O", "O", "O", "O", "O", "O", "O", "O", "O", "O", "O", "O", "O", "O", "O", "O", "O", "O", "O", "O", "O", "O", "O", "O", "O", "O", "O", "In", "In", "In", "Ga", "Ga", "Ga", "Ga", "Ga", "Ga", "Ga", "Ga", "Ga", "Ga", "Ga", "Ga", "Ga", "Ga", "Ga", "Ga", "Ga", "Ga", "Ga", "Ga", "Ga"], "cell": [[14.857613, 0.0, 0.0], [0.0, 3.054, 0.0], [5.921119, 0.0, 28.388241]], "positions": [[3.17723, 0.0, 1.048953], [6.604334, 0.0, 5.738403], [10.084531, 0.0, 10.422434], [10.864527, 1.527, 0.949647], [14.34811, 1.527, 5.656929], [2.960165, 1.527, 10.349709], [13.144566, 0.0, 0.948794], [1.779182, 0.0, 5.656385], [5.250793, 0.0, 10.342738], [5.815264, 1.527, 1.164201], [9.273283, 1.527, 5.869267], [12.742211, 1.527, 10.574086], [8.389215, 0.0, 1.248306], [11.857861, 0.0, 5.949347], [15.32177, 0.0, 10.63905], [0.761766, 1.527, 1.241231], [4.284067, 1.527, 5.913386], [7.760369, 1.527, 10.609533], [10.212864, 0.0, 3.376344], [13.684909, 0.0, 8.071892], [17.139173, 0.0, 12.762086], [2.538985, 1.527, 3.484148], [6.013277, 1.527, 8.180369], [9.540704, 1.527, 12.855167], [5.030518, 0.0, 3.770073], [8.499266, 0.0, 8.457932], [11.994249, 0.0, 13.171071], [12.685829, 1.527, 3.655481], [16.159818, 1.527, 8.356117], [4.750426, 1.527, 13.059032], [15.062566, 0.0, 3.674381], [3.683455, 0.0, 8.357258], [7.111055, 0.0, 13.045322], [7.38133, 1.527, 3.646198], [10.850402, 1.527, 8.340696], [14.335819, 1.527, 13.052801], [11.00518, 0.0, 28.353498], [8.521231, 0.0, 4.684894], [12.000291, 0.0, 9.375198], [18.436514, 1.527, 28.356415], [1.141131, 1.527, 4.675968], [4.612161, 1.527, 9.367497], [13.344773, 0.0, 4.672859], [1.964358, 0.0, 9.362125], [5.400947, 0.0, 14.074966], [5.685097, 1.527, 4.693688], [9.155271, 1.527, 9.383105], [12.63961, 1.527, 14.096813], [14.779646, 0.0, 1.811811], [3.433649, 0.0, 6.486672], [6.902, 0.0, 11.174675], [7.503408, 1.527, 1.788552], [10.968526, 1.527, 6.484615], [14.441348, 1.527, 11.194284], [3.398096, 0.0, 2.912581], [6.863979, 0.0, 7.600008], [10.380869, 0.0, 12.276338], [11.063965, 1.527, 2.800524], [14.540583, 1.527, 7.506427], [3.141024, 1.527, 12.202355], [13.555388, 0.0, 15.14167], [17.053599, 0.0, 19.914847], [5.641134, 0.0, 24.695114], [6.361431, 1.527, 15.085506], [9.805313, 1.527, 19.840585], [13.261106, 1.527, 24.610455], [8.728234, 0.0, 15.136014], [12.161082, 0.0, 19.89286], [15.614222, 0.0, 24.6698], [16.212971, 1.527, 15.296839], [4.822058, 1.527, 20.055909], [8.278706, 1.527, 24.813939], [3.91358, 0.0, 15.342824], [7.370847, 0.0, 20.103367], [10.831943, 0.0, 24.874914], [11.244601, 1.527, 15.334513], [14.649178, 1.527, 20.127283], [18.097917, 1.527, 24.893035], [5.755968, 0.0, 17.49853], [9.209328, 0.0, 22.26457], [12.680486, 0.0, 27.036372], [12.983245, 1.527, 17.59621], [16.434719, 1.527, 22.362311], [19.832626, 1.527, 27.15231], [15.441531, 0.0, 17.850824], [18.898487, 0.0, 22.62596], [7.470032, 0.0, 27.376812], [8.206294, 1.527, 17.808088], [11.658231, 1.527, 22.570215], [15.133935, 1.527, 27.331601], [10.570507, 0.0, 17.793599], [14.017312, 0.0, 22.574682], [17.513657, 0.0, 27.348845], [17.867689, 1.527, 17.769658], [6.466931, 1.527, 22.537891], [9.907982, 1.527, 27.287973], [15.48103, 0.0, 14.096476], [4.112653, 0.0, 18.840546], [7.559208, 0.0, 23.612506], [8.085563, 1.527, 14.083527], [11.530124, 1.527, 18.838221], [14.985356, 1.527, 23.6094], [8.84669, 0.0, 18.822024], [12.295379, 0.0, 23.595188], [15.78373, 0.0, 28.345814], [16.099518, 1.527, 18.843751], [19.5557, 1.527, 23.617156], [2.218967, 1.527, -0.022684], [10.399432, 0.0, 15.921579], [13.814255, 0.0, 20.710411], [17.271238, 0.0, 25.484775], [17.913698, 1.527, 15.916367], [6.516951, 1.527, 20.682805], [9.969845, 1.527, 25.43532], [13.808988, 0.0, 16.996701], [17.269126, 0.0, 21.771826], [5.819708, 0.0, 26.559544], [6.604687, 1.527, 16.930874], [10.054223, 1.527, 21.687575], [13.521536, 1.527, 26.453888]]}}, "run_times": ["r²SCAN relaxation of a strained layer in the DFT code (20 atoms): 45 s on 16 vCPUs (AMD EPYC).", "r²SCAN bands and permittivity of a strained layer in the DFT code (20 atoms): 155 s on 16 vCPUs (AMD EPYC).", "r²SCAN, HSE06, dielectric-dependent hybrid and spin–orbit levels of a strained layer in the DFT code (20 atoms): 79 s on 16 vCPUs (AMD EPYC).", "r²SCAN relaxation of a strained layer in the DFT code (20 atoms): 31 s on 16 vCPUs (AMD EPYC).", "r²SCAN bands and permittivity of a strained layer in the DFT code (20 atoms): 90 s on 16 vCPUs (AMD EPYC).", "r²SCAN, HSE06, dielectric-dependent hybrid and spin–orbit levels of a strained layer in the DFT code (20 atoms): 45 s on 16 vCPUs (AMD EPYC).", "r²SCAN relaxation of the superlattice (120 atoms): 87 s on 16 vCPUs (AMD EPYC)."]}